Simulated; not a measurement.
{"formula": "KCo2ScF8", "space_group": "C2/m", "property": "relaxed structure and formation energy", "method": {"name": "r²SCAN+U (U = 2.3 eV on Co)", "program": "dft", "known_error": "On oxides and halides with a U in our tests, it missed measured formation enthalpies by 0.03 eV per atom and volumes by 1% on average. Its competing phases and elements may have used any of our builds. Put on one zero, their energies agreed within 0.13 meV per atom in nine of ten, but about one magnetic run in fifty ended in another state."}, "notes": ["A learned potential took the relaxation's first steps, and DFT finished it. No distortion of lower symmetry was looked for, except any that an order of spins or orbitals brings, so the crystal may be unstable against one.", "The hull is built from a list of measured and predicted phases of these elements, in the same method. Most of those were relaxed by a learned potential and then loosely by DFT, which in a few left the potential's cell as it was.", "The energies of the metals with a U, and of O₂, F₂ and Cl₂, each have a shift that is fitted to measured formation enthalpies.", "In our tests on fluorides of Cr and Co, the method favoured the metal's higher valence by about 0.2 eV per metal atom, which bears on the energy above the hull.", "A label such as F1 counts that element's sites, in the structure's order.", "The formation energy is relative to bcc K, Co's fitted energy, hcp Sc (ferromagnetic in r²SCAN, unlike the real metal; the moments lower that metal by about 40 meV per Sc atom) and F₂'s fitted energy.", "Our list of phases has no other structure of this formula, so none was compared.", "In our tests on five chlorides and bromides, the gap in r²SCAN with a U was up to 1.5 eV too narrow. We have tested no fluoride, whose gap may be several eV too narrow.", "r²SCAN+U can choose the wrong magnetic order, or give one to a crystal that really has none."], "caution": "Some of these results are doubtful; see the notes after them.", "values": {"formation_energy_eV_per_atom": -3.05, "energy_above_hull_meV_per_atom": 96, "band_gap_eV": 4.18, "gap_is_direct": false, "least_direct_gap_eV": 4.24, "density_g_per_cm3": 3.34, "volume_Å3_per_atom": 14.67, "magnetic_order": "antiferromagnetic", "kind_of_order_is_decided_in_this_method": true, "net_moment_μB_per_formula_unit": 0.0, "dimensions_of_bonding": 3, "is_polar": false, "nearest_neighbours_Å": {"Co–F": 1.98, "Sc–F": 2.0, "K–F": 2.58}, "neighbours": {"K": "6 F (4 at 2.58 and 2 at 2.62 Å) [4 more F at 3.46 Å]", "Co": "5 F (2 at 1.98, 2 at 1.99 and 1 at 2.08 Å) [distorted CoF₅ trigonal bipyramid]", "Sc": "6 F (2 at 2.00 and 4 at 2.03 Å) [ScF₆ octahedron]", "F1": "1 Co at 1.98 Å and 1 Sc at 2.00 Å (Co–F–Sc 131°)", "F2": "2 Co at 1.98 and 2.08 Å (105° apart) and 1 K at 2.62 Å", "F3": "1 Co at 1.99 Å, 1 Sc at 2.03 Å (Co–F–Sc 146°) and 1 K at 2.58 Å"}, "shortest_distances_of_other_pairs_Å": {"Co–Co": 3.22, "K–Sc": 3.61, "K–Co": 3.61, "Co–Sc": 3.62}, "lowest_mixture_of_other_formulas": [{"formula": "KSc2F7", "space_group": "Cmmm", "share_of_atoms": 0.417, "formation_energy_eV_per_atom": -4.077, "structure_is_from": "the Materials Project"}, {"formula": "CoF2", "space_group": "P4_2/mnm", "share_of_atoms": 0.375, "formation_energy_eV_per_atom": -2.363, "structure_is_from": "the Materials Project"}, {"formula": "KCoF3", "space_group": "Pm-3m", "share_of_atoms": 0.208, "formation_energy_eV_per_atom": -2.694, "structure_is_from": "the Materials Project"}], "energy_above_that_mixture_meV_per_atom": 96}, "structure": {"cell": {"a": 7.713, "b": 6.47, "c": 7.21, "beta": 101.93}, "sites": [["K", "2a", 0, 0, 0], ["Co", "4i", 0.4506, 0, 0.772], ["Sc", "2c", 0, 0, 0.5], ["F", "4i", 0.2649, 0, 0.5377], ["F", "4i", 0.3386, 0, -0.0049], ["F", "8j", 0.0221, 0.2177, 0.7064]], "relaxed_in": "r²SCAN+U (U = 2.3 eV on Co)", "before_relaxation": {"source": "a calculated one from the Alexandria database", "space_group": "C2/m", "cell": {"a": 7.748, "b": 6.629, "c": 7.216, "beta": 99.2}, "sites": [["K", "2a", 0, 0, 0], ["Co", "4i", 0.4498, 0, 0.7728], ["Sc", "2c", 0, 0, 0.5], ["F", "4i", 0.2641, 0, 0.5468], ["F", "4i", 0.3395, 0, 0.0049], ["F", "8j", 0.0098, 0.2168, 0.7047]]}}, "notes_on_the_results": {"notes": ["Through its 5 F, Co shares an edge with 1 Co, and corners with 3 Sc. Through its 6 F, Sc shares corners with 6 Co. That count leaves out K.", "Occupations of the d shells' natural orbitals, out of 1 for each spin, with U = 2.3 eV on Co: Co, majority 1.00 × 4, 0.99 and minority 1.00 × 2, 0.09, 0.06, 0.04.", "The electrons with a U may settle in several states, and this is the lowest that a search found in this cell.", "The band gap is indirect, from Γ to the zone-boundary point k = (0.5, 0.5, 0). The least direct gap lies at the zone-boundary point k = (0, 0, 0.5). Here k is in the reciprocal axes of the conventional cell."]}, "run_times": {"relaxation_and_ground_state": ["The learned potential PET-OMat, first guess at the structure, which DFT may not use (12 atoms): 11 s on 4 vCPUs (AMD EPYC).", "r²SCAN+U single point, 14 runs: from 10 s (12 atoms, 60 k-points, light settings) to 49 s (24 atoms, 30 k-points, spin-polarised, light settings) on 4 vCPUs (Intel Xeon), summing to 5.5 min.", "r²SCAN+U single point, 8 runs (spin-polarised): from 9 s (24 atoms, 32 k-points, light settings) to 25 s (12 atoms, 240 k-points) on 16 vCPUs (Intel Xeon), summing to 2.1 min.", "r²SCAN+U search for the lowest filling of the orbitals, 2 runs (12 atoms, 16 k-points, spin-polarised, light settings): 21 s to 1.8 min each on 4 vCPUs (Intel Xeon).", "r²SCAN+U relaxation (12 atoms, 48 k-points, spin-polarised, 6 steps): 13 s on 16 vCPUs (Intel Xeon).", "r²SCAN+U single point with band energies, 2 runs (12 atoms, 240 k-points, spin-polarised): 19 s (bands at 38 k-points) and 46 s (bands at 114 k-points) on 16 vCPUs (Intel Xeon).", "Together these used 86 vCPU-minutes."]}}